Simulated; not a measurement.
{"formula": "In0.5Ga1.5O3", "space_group": "R-3c", "property": "random alloy", "of": {"alloy": "(In1-xGax)2O3", "x": 0.75}, "method": {"name": "r²SCAN on a special quasirandom cell of 120 atoms, at 0 K and without the entropy of mixing; the gap is HSE06's without spin–orbit coupling, self-consistent on one k-point, plus what a dense mesh adds in the end members, and with degenerate band edges averaged", "program": "The DFT code, and icet 4.0 for the arrangement", "known_error": "In our tests on 31 oxides and halides of Zn, Cd, Ga, In, Ge, Sn or Sb, HSE06's gap was nearly always narrower than the measured one, by 0.55 eV on average; in 15 alloys, mostly of tetrahedral semiconductors, its bowing was 0.2 eV off on average."}, "notes": ["The distances are means over each shared site's 6 nearest atoms.", "Coordinates of k are in the reciprocal axes of the conventional cell."], "structure": {"cell": {"a": 5.123, "c": 13.735}, "sites": [[{"In": 0.25, "Ga": 0.75}, "12c", 0, 0, 0.1432], ["O", "18e", 0.3023, 0, 0.25]], "relaxed_in": "r²SCAN", "starting_structure": "one between the relaxed In2O3 and Ga2O3, both begun in the structure of In2O3, which is a measured one from the Crystallography Open Database"}, "values": {"band_gap_eV": 3.82, "band_gap_with_spin_orbit_eV": 3.82, "gap_type": "indirect", "valence_top_at": "near k = (0.17, 0.17, 0)", "conduction_bottom_at": "Γ", "least_direct_gap_eV": 4.09, "bowing_at_this_x_eV": 1.76, "end_members_gaps_in_this_structure_eV": {"In2O3": 2.74, "Ga2O3": 4.62}, "mixing_energy_meV_per_atom": 35.1, "interaction_parameter_eV_per_shared_site": 0.468, "formation_energy_eV_per_atom": -1.974, "density_g_per_cm3": 6.7, "volume_Å3_per_atom": 10.41, "volume_above_vegards_law_percent": 0.4, "mean_nearest_neighbour_distances_Å": {"In–O": 2.16, "Ga–O": 2.02}}, "measured": ["Measured on (In0.25Ga0.75)2O3 (alloy): band gap 4.55 eV (film).", "Measured on In0.5Ga1.5O3 (alloy, monoclinic beta-Ga2O3 type (dominant), C2/m): band gap 4.55 eV (film)."], "ground_state": {"method": "r²SCAN", "program": "dft", "energy_above_hull_meV_per_atom": 55}, "notes_on_the_results": {"notes": ["Among measured and predicted phases the hull is of Ga2O3 (C2/m) and InGaO3 (P6_3/mmc), and lies 20 meV per atom below the end members in this structure, from which the mixing energy is taken.", "The structure is the supercell's average, in In2O3's symmetry, and the atoms lie up to 0.22 Å from its sites. A learned potential took the relaxation's first steps, and DFT finished it.", "The formation energy is relative to α-Ga, tetragonal In and O₂ molecules."]}, "run_times": {"this_property": ["r²SCAN single point, 2 runs (10 atoms): 4 s (7×7×7 k-mesh) and 5 s (4×4×4 k-mesh, spin-polarised) on 4 vCPUs (AMD EPYC).", "r²SCAN relaxation (10 atoms, 4×4×4 k-mesh, 4 steps): 4 s on 4 vCPUs (AMD EPYC).", "r²SCAN single point with band energies, 3 runs (10 atoms, 4×4×4 k-mesh): from 4 s (bands at 21 k-points) to 7 s (bands at 19 k-points) on 4 vCPUs (AMD EPYC), summing to 16 s.", "The learned potential PET-MAD, first guess at the structure, which DFT may not use (10 atoms): 11 s on 4 vCPUs (Intel Xeon).", "r²SCAN single point, 4 runs (10 atoms): from 8 s (98 k-points, spin-polarised) to 10 s (96 k-points) on 4 vCPUs (Intel Xeon), summing to 34 s.", "r²SCAN relaxation (10 atoms, 98 k-points, 5 steps): 8 s on 4 vCPUs (Intel Xeon).", "r²SCAN relaxation (120 atoms, 2×2×2 k-mesh, 4 steps): 75 s on 16 vCPUs (Intel Xeon).", "r²SCAN single point with band energies, 4 runs (10 atoms): from 5 s (12 k-points, bands at 4 k-points) to 9 s (98 k-points, bands at 91 k-points) on 4 vCPUs (Intel Xeon), summing to 27 s.", "r²SCAN single point with band energies (120 atoms, 1 k-point, bands at 13 k-points): 62 s on 16 vCPUs (Intel Xeon).", "The learned potential PET-MAD, relaxations of the shaken end members, with the choice of their supercell (120 atoms): 34 s on 4 vCPUs (Intel Xeon).", "HSE06 single point with band energies, 4 runs (10 atoms, bands at 4 k-points): from 18 s (4×4×4 k-mesh) to 25 s (12 k-points) on 16 vCPUs (Intel Xeon), summing to 85 s.", "icet and the learned potential PET-MAD, search for a special quasirandom structure, and its relaxation to start DFT from (120 atoms): 67 s on 4 vCPUs (Intel Xeon).", "r²SCAN+SOC single point with band energies, 2 runs (10 atoms, 12 k-points, bands at 4 k-points): 9 to 12 s each on 4 vCPUs (Intel Xeon).", "HSE06 single point with unfolded bands (120 atoms, 1 k-point, bands at 4 k-points): 45 min on 16 vCPUs (Intel Xeon).", "Together these used 13 vCPU-hours.", "Its runs, timed or not, include those on its pure end members."]}}